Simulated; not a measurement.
{"formula": "Sc2Cu2Zn15", "space_group": "R-3m", "property": "electric field gradients and quadrupole couplings", "method": {"name": "r²SCAN", "program": "dft", "known_error": "In our tests on 74 crystals, 83 quadrupole couplings of various elements lay typically 10% from the measured ones, and within 25% four times in five, though small ones can be far off."}, "notes": ["The gradients are for atoms at rest. Vzz is the tensor's principal value of largest size. A coupling is the size of eQVzz/h, for the isotope's tabulated quadrupole moment Q (Stone, IAEA, INDC(NDS)-0833, 2021). A site's number counts its element's sites in the structure's order."], "caution": "Some of these results are doubtful; see the notes after them.", "structure": {"cell": {"a": 8.668, "c": 12.803}, "sites": [["Sc", "6c", 0, 0, 0.3323], ["Cu", "6c", 0, 0, 0.1008], ["Zn", "9d", 0.5, 0, 0.5], ["Zn", "18f", 0.2955, 0, 0], ["Zn", "18h", 0.1631, 0.8369, 0.4842]], "relaxed_in": "r²SCAN", "starting_structure": "a calculated one from the Alexandria database"}, "values": {"sites": {"Sc": {"Vzz_1e21_V_per_m2": -0.15, "asymmetry": 0.0, "isotope": "45Sc", "quadrupole_coupling_size_MHz": 0.779, "highest_NQR_line_MHz": 0.167}, "Cu": {"Vzz_1e21_V_per_m2": -1.51, "asymmetry": 0.0, "Vzz_axis": "along c (towards a neighbouring Cu)", "isotope": "63Cu", "quadrupole_coupling_size_MHz": 8.05, "highest_NQR_line_MHz": 4.02}, "Zn1": {"Vzz_1e21_V_per_m2": 0.63, "asymmetry": 0.35, "isotope": "67Zn", "quadrupole_coupling_size_MHz": 1.87, "highest_NQR_line_MHz": 0.547}, "Zn2": {"Vzz_1e21_V_per_m2": -2.53, "asymmetry": 0.64, "isotope": "67Zn", "quadrupole_coupling_size_MHz": 7.46, "highest_NQR_line_MHz": 2.1}, "Zn3": {"Vzz_1e21_V_per_m2": 1.62, "asymmetry": 0.81, "isotope": "67Zn", "quadrupole_coupling_size_MHz": 4.78, "highest_NQR_line_MHz": 1.3}}}, "ground_state": {"method": "r²SCAN", "program": "dft", "energy_above_hull_meV_per_atom": 21, "magnetic_order": "none"}, "notes_on_the_results": {"notes": ["At Cu, a coarser mesh of k-points changes the gradient by 5%.", "By Löwdin's projections, Cu's d orbitals hold 9.82 electrons, and dxy + dx²−y² − (dxz + dyz)/2 − dz² is 0.00, with z along the axis of Vzz. These counts move charge from anions to cations, so they compare only between sites with like neighbours, and to about 0.03 electron. A positive imbalance makes Vzz more positive, but uneven p orbitals, which aren't counted, often outweigh it.", "At Sc, Zn1, Zn2 and Zn3, a coarser mesh of k-points may change the gradient by up to a quarter, or by 0.04 × 10²¹ V/m² where it is small.", "Where the asymmetry is near 1, Vzz's sign and axis say little."]}, "run_times": {"this_property": ["r²SCAN single point with electric field gradients, 2 runs (19 atoms): 15 s (400 k-points) and 17 s (864 k-points) on 16 vCPUs (AMD EPYC).", "r²SCAN single point (19 atoms, 400 k-points): 20 s on 16 vCPUs (AMD EPYC).", "Together these used 14 vCPU-minutes."]}}